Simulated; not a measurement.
{"formula": "LaCdSnH", "space_group": "P4/nmm", "property": "relaxed structure and formation energy", "method": {"name": "r²SCAN", "program": "dft", "known_error": "On compounds other than oxides and halides in our tests, it missed measured formation enthalpies by 0.06 eV per atom and volumes by 1.6% on average. Its competing phases and elements may have used any of our builds. Put on one zero, their energies agreed within 0.13 meV per atom in nine of ten, but about one magnetic run in fifty ended in another state."}, "notes": ["A learned potential took the relaxation's first steps, and DFT finished it. No distortion of lower symmetry was looked for, except any that an order of spins or orbitals brings, so the crystal may be unstable against one.", "The values with spin–orbit coupling rest on a further run, with no atom moved. All the others leave it out.", "The hull is built from a list of measured and predicted phases of these elements, in the same method. Most of those were relaxed by a learned potential and then loosely by DFT, which in a few left the potential's cell as it was.", "The states at the Fermi level are averaged over about 0.1 eV.", "The formation energy leaves out zero-point energy, which matters with so much hydrogen.", "Our list of phases has no other structure of this formula, so none was compared."], "values": {"formation_energy_eV_per_atom": -0.65, "energy_above_hull_meV_per_atom": 0, "cohesive_energy_eV_per_atom": 3.3, "band_gap_eV": 0.0, "states_at_fermi_level_per_eV_per_atom": 0.07, "unenhanced_sommerfeld_coefficient_mJ_per_K2_per_mol_of_atoms": 0.16, "density_g_per_cm3": 7.27, "volume_Å3_per_atom": 21.19, "magnetic_order": "none", "formation_energy_with_spin_orbit_eV_per_atom": -0.652, "band_gap_with_spin_orbit_eV": 0.0, "states_at_fermi_level_with_spin_orbit_per_eV_per_atom": 0.07, "dimensions_of_bonding": 3, "is_polar": false, "nearest_neighbours_Å": {"La–H": 2.53, "Cd–Sn": 2.94}, "neighbours": {"La": "4 H at 2.53 Å, 5 Sn (4 at 3.38 and 1 at 3.46 Å), 4 Cd at 3.77 Å and 4 La at 3.94 Å", "Cd": "4 Sn at 2.94 Å, 4 Cd at 3.18 Å and 4 La at 3.77 Å", "Sn": "4 Cd at 2.94 Å and 5 La (4 at 3.38 and 1 at 3.46 Å)", "H": "4 La at 2.53 Å [HLa₄ tetrahedron, angles 102 to 125°]"}, "lowest_mixture_of_other_formulas": [{"formula": "LaSnH", "space_group": "Cmcm", "share_of_atoms": 0.648, "formation_energy_eV_per_atom": -0.83, "structure_is_from": "Alexandria"}, {"formula": "LaCd11", "space_group": "Pm-3m", "share_of_atoms": 0.273, "formation_energy_eV_per_atom": -0.21, "structure_is_from": "the Materials Project"}, {"formula": "LaH3", "space_group": "P6_3cm", "share_of_atoms": 0.045, "formation_energy_eV_per_atom": -0.683, "structure_is_by_analogy": true}, {"formula": "Sn", "share_of_atoms": 0.034}], "energy_above_that_mixture_meV_per_atom": -24}, "structure": {"origin_choice": 2, "cell": {"a": 4.502, "c": 8.364}, "sites": [["La", "2c", 0.25, 0.25, 0.361], ["Cd", "2a", 0.75, 0.25, 0], ["Sn", "2c", 0.25, 0.25, 0.7745], ["H", "2b", 0.75, 0.25, 0.5]], "relaxed_in": "r²SCAN", "before_relaxation": {"source": "a guess, made by putting other elements into another crystal's structure, and relaxing or resizing it with learned potentials", "space_group": "P4/nmm", "origin_choice": 2, "cell": {"a": 4.514, "c": 8.351}, "sites": [["La", "2c", 0.25, 0.25, 0.3608], ["Cd", "2a", 0.75, 0.25, 0], ["Sn", "2c", 0.25, 0.25, 0.7766], ["H", "2b", 0.75, 0.25, 0.5]]}}, "notes_on_the_results": {"notes": ["Through its 4 H, La shares edges with 4 La, and corners with 4 La (La–H–La 125°). That count leaves out Cd and Sn.", "The formation energy is relative to double hcp La, hcp Cd, grey Sn and H₂ molecules.", "The relaxed crystal is itself among the listed phases, one built by analogy with a form of LaMgSnH.", "No lower state came from starting with parallel spins.", "It has no gap, as the valence and conduction bands overlap, by at least 0.46 eV.", "With spin–orbit coupling it has no gap, as the valence and conduction bands overlap by at least 0.48 eV. Without it there is none, as they overlap by at least 0.46 eV. The two overlaps come from different k-points, so a change in them needn't all be the coupling's."]}, "run_times": {"relaxation_and_ground_state": ["The learned potential PET-MAD, first guess at the structure, which DFT may not use (8 atoms): 11 s on 4 vCPUs (AMD EPYC).", "r²SCAN single point, 5 runs (8 atoms): from 10 s (192 k-points, light settings) to 27 s (512 k-points) on 4 vCPUs (Intel Xeon), summing to 85 s.", "r²SCAN relaxation (8 atoms, 216 k-points, 5 steps): 20 s on 4 vCPUs (Intel Xeon).", "r²SCAN single point with band energies, 2 runs (8 atoms, 294 k-points): 8 s (bands at 144 k-points) and 14 s (bands at 419 k-points) on 16 vCPUs (Intel Xeon).", "r²SCAN single point with band energies (8 atoms, 294 k-points, bands at 15 k-points): 14 s on 4 vCPUs (Intel Xeon).", "r²SCAN single point with density of states (8 atoms, 128 k-points, 1,024-point k-mesh for the density of states): 20 s on 4 vCPUs (Intel Xeon).", "r²SCAN+SOC single point with density of states (8 atoms, 128 k-points, 1,024-point k-mesh for the density of states): 19 s on 16 vCPUs (Intel Xeon).", "r²SCAN+SOC single point with band energies (8 atoms, 128 k-points, bands at 13 k-points): 12 s on 16 vCPUs (Intel Xeon).", "Together these used 24 vCPU-minutes."]}}